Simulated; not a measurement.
{"formula": "P2N6H10S", "space_group": "P2_1/c", "property": "point defect", "of": {"defect": "Si on N's site", "site": ["N", "4e", 0.0125, 0.5631, 0.2424]}, "method": {"name": "r²SCAN+rVV10 supercell at one k-point, searched from several starting structures in PBEsol, corrected for its size, and set against HSE06's band edges", "program": "VASP 6.6.1, with our DFT code for the band edges and the permittivity, and pydefect 0.10.1 for the correction", "known_error": "Twenty-four acceptors' levels were 0.26 eV from measured ones on average, and mostly too deep; formation energies were 0.5 eV off for Schottky and Frenkel pairs, nearly all in halides, and a like calculation of neutral oxygen vacancies was 0.8 eV off."}, "notes": ["The remaining notes are on the crystal's structure and ground state.", "In a crystal of molecules, the gap in r²SCAN+rVV10 was typically 35 to 45% narrower than by G₀W₀ in our tests."], "caution": "Some of these results are doubtful; see the notes after them.", "structure": {"cell": {"a": 9.954, "b": 7.555, "c": 9.862, "beta": 107.38}, "sites": [["P", "4e", 0.1345, 0.0851, 0.2152], ["P", "4e", 0.3074, 0.6985, 0.6583], ["N", "4e", 0.0125, 0.5631, 0.2424], ["N", "4e", 0.0803, 0.2203, 0.0761], ["N", "4e", 0.1689, 0.6159, 0.6813], ["N", "4e", 0.2995, 0.5895, 0.1267], ["N", "4e", 0.339, 0.6026, 0.523], ["N", "4e", 0.4389, 0.6881, 0.8076], ["H", "4e", -0.0053, 0.1758, -0.0031], ["H", "4e", 0.0186, 0.0389, 0.6769], ["H", "4e", 0.0581, 0.6766, 0.2208], ["H", "4e", 0.1569, 0.242, 0.5329], ["H", "4e", 0.2691, 0.542, 0.0261], ["H", "4e", 0.263, 0.5242, 0.4601], ["H", "4e", 0.2971, 0.4998, 0.2027], ["H", "4e", 0.3993, 0.6631, 0.4693], ["H", "4e", 0.4516, 0.5649, 0.8517], ["H", "4e", 0.4687, 0.2347, 0.7032], ["S", "4e", 0.2975, 0.2078, 0.3538]], "relaxed_in": "r²SCAN+rVV10", "starting_structure": "a calculated one from the Materials Project"}, "values": {"host_band_gap_eV": 5.65, "stable_charges": [1, -1], "transition_levels": [{"charges": "+1/-1", "above_valence_band_eV": 2.8, "below_conduction_band_eV": 2.85}], "formation_energy_with_fermi_level_at_valence_band_top_eV": {"+1": 1.77, "0": 4.67, "-1": 7.37}, "formation_energy_with_fermi_level_in_mid_gap_eV": 4.55, "growth_for_these_energies": {"chemical_potentials_from_elements_at_0_K_eV": {"Si": -1.83, "N": -1.01}, "in_equilibrium_with": ["elemental P", "solid P₃N₉H₁₂ from the Materials Project", "solid PN₃H₆S from the Materials Project", "solid (NH₄)₂S from OQMD", "solid Si₂N₃H from Alexandria"]}, "capture_of_a_carrier": {"charge_before": 0, "captures": "electron", "zero_phonon_line_eV": 2.95, "relaxation_energy_eV": 1.68, "mean_phonon_energy_meV": null, "huang_rhys_factor": null, "classical_barrier_to_nonradiative_capture_eV": null, "emission_peak_if_radiative_eV": 1.27, "emission_width_at_300_K_eV": 0.84}}, "ground_state": {"method": "r²SCAN+rVV10", "program": "our DFT code", "energy_above_hull_meV_per_atom": 0, "magnetic_order": "none"}, "notes_on_the_results": {"notes": ["Charges from +1 to −1 were calculated, in a supercell of 152 atoms whose images lie 11.7 Å apart. There, at one mean-value k-point, away from Γ, VASP relaxed twelve defect structures with PBEsol, and then, with r²SCAN+rVV10, the best at each charge that the defect held. A relaxation stops, often at its first step in the second functional, once it is predicted to gain under 4 meV more in the first or 8 meV in the second, and that gain is counted. One that runs out of steps may have up to 50 meV left. The size correction (after Kumagai and Oba) uses a static permittivity of 4.4 to 6.3 by axis. Of two sites it is on the one that is lowest at a charge of −1, by 0.84 eV in PBEsol. Its other charges were started only there, and on another site its levels may differ. Of the six sites that N has, only three were calculated.", "Aligned by the mean electrostatic potential, HSE06's valence-band top lies 0.50 eV below r²SCAN+rVV10's, and its conduction-band bottom 0.39 eV above r²SCAN+rVV10's, whose gap is 4.76 eV with the supercell's settings. Unless it is said below, a deep level stays put while those edges move, so its depth changes by that edge's shift.", "The level (+1/−1) takes more than one electron at once (negative U), and there the charge 0 lies 0.10 eV higher.", "At a charge of −1, it has 2 H at 1.51 Å and 1 P at 2.22 Å, where N had 2 H at 1.02 Å and 1 P at 1.65 Å, and lies 0.6 Å off the site, and one H atom has moved 1.3 Å off its site. At a charge of +1, it has 2 H at 1.47 Å and 1 P at 2.28 Å, where N had 2 H at 1.02 Å and 1 P at 1.65 Å, and lies 0.7 Å off the site, and 3 H atoms have moved 0.9 to 1.2 Å off their sites.", "By these energies the crystal can't form from H₂ and N₂ at 1000 K and 1 bar (−0.71 eV for H and −1.03 eV for N), so the growth that needs the least of those gases is taken, whether or not it is the best.", "At a charge of 0 the defect can capture an electron from the conduction-band bottom, which frees 2.95 eV. The atoms then rearrange, by 6.3 amu^½ Å in mass-weighted distance, and give 1.68 eV to phonons, so the emission peaks at 1.27 eV. Of that relaxation, 0.29 eV is the correction for the cell's size, mostly for the ions' polarisation beyond it. The motion and its forces are only those within the cell. An atom moves by 1.5 Å or more, so that distance is too long if a like site lies nearer. By the forces that set off that motion, the phonons' mean energy is 65 meV, and so the Huang–Rhys factor is 26. That makes the band 0.78 eV wide at half its height in the cold, and 0.84 eV at 300 K. The two states' parabolas cross 0.24 eV up, which is the classical barrier to capture without light. Any error in HSE06's gap passes into these energies. This capture is at the level (0/−1), 2.70 eV above the valence-band top and 2.95 eV below the conduction-band bottom. That isn't among the levels above, since the state at a charge of 0 misses being stable by 0.10 eV where it comes nearest. In that state, with one unpaired electron and 55% of the atoms' spin on one Si, it has 2 H at 1.47 Å and 1 P at 2.26 Å, where N had 2 H at 1.02 Å and 1 P at 1.65 Å, and lies 1.0 Å off the site, and 2 H atoms have moved 1.4 to 1.6 Å off their sites. One pair of parabolas doesn't describe so long a move, so the phonons' energy, the Huang–Rhys factor and the barrier can't be trusted. The electron is taken from its band's edge, though by this method it first traps itself in this crystal, by 1.17 eV, which would lower the zero-phonon line by as much. In our tests in GaN, this method's emission peaks were 0.15 to 0.9 eV too low.", "At a charge of +1 at least one starting structure didn't settle, or rearranged the whole cell, and is left out. It didn't settle on every site, so a lower one may have been missed.", "Only the nearest neighbours are listed, so longer bonds may be left out. HSE06 often makes so wide a gap too narrow, by a few tenths of an eV or, in the widest, by over 2 eV, so levels may lie further from one edge or both than is given, and one just inside the true gap may be missed. The edges' error also passes into the formation energies of charged states, and of those with a shallow or localised carrier."]}, "run_times": {"this_property": ["Our DFT code, r²SCAN single point, 2 runs (76 atoms): 9 s (18 k-points) and 29 s (60 k-points) on 16 vCPUs (Intel Xeon).", "Our DFT code, r²SCAN single point with band energies, 3 runs (76 atoms): from 8 s (18 k-points, bands at 5 k-points) to 42 s (18 k-points, bands at 68 k-points) on 16 vCPUs, summing to 73 s.", "Our DFT code, HSE06 single point (76 atoms, 8 k-points): 89 s on 32 vCPUs (Intel Xeon).", "Our DFT code, r²SCAN DFPT Γ-point phonons, permittivity and Born charges with their ground state (76 atoms, 18 k-points, further k-points of its own for the field's response): 4.8 min on 16 vCPUs (Intel Xeon).", "pydefect, finite-size charge corrections, 15 runs: 2 to 3 s each on 4 vCPUs (Intel Xeon), summing to 31 s.", "Its runs, timed or not, include those on the perfect crystal, and any on an element, but not those behind its hull of competing phases."]}}